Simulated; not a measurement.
{"formula": "ZnTi(SO4)3", "space_group": "R3c", "property": "electronic permittivity and Born charges", "method": {"name": "HSE06 perturbation theory, with the ions held, on the structure from r²SCAN", "program": "dft", "known_error": "In our tests of HSE06 on 19 crystals without moments, the electronic permittivity was typically 2% from the measured one, and at worst 35% too low."}, "notes": ["The indices and the reflectance, at normal incidence, hold well below the gap and above the vibrations, and the polarisability is by Clausius and Mossotti's relation. A single permittivity is a mean over directions, and the single index and the reflectance follow from the mean electronic permittivity. The principal indices are listed lowest first, and the birefringence is their spread.", "Tensors have x along a and y in the plane of a and b, and a Born tensor is that of the atom at its site's listed position, with a row for each direction of the field. An element's sites are numbered in the structure's order.", "The structure's stability wasn't tested in HSE06.", "The remaining notes are on the crystal's structure and ground state.", "The gap in r²SCAN is typically 20 to 30% too narrow, by our tests."], "caution": "The crystal's structure or ground state is in some doubt; see the notes after the results.", "structure": {"cell": {"a": 8.233, "c": 23.544}, "sites": [["Zn", "6a", 0, 0, 0.0058], ["Ti", "6a", 0, 0, 0.2018], ["S", "18b", -0.0035, 0.2861, 0.1033], ["O", "18b", 0.0785, 0.2272, 0.0591], ["O", "18b", 0.0653, 0.2146, 0.7492], ["O", "18b", 0.1208, 0.4772, 0.1209], ["O", "18b", 0.1785, 0.4498, 0.8199]], "relaxed_in": "r²SCAN", "starting_structure": "a calculated one from the Materials Project"}, "values": {"electronic_permittivity": 2.91, "refractive_index": 1.71, "principal_refractive_indices": [1.701, 1.701, 1.719], "birefringence": 0.019, "reflectance_below_the_gap": 0.068, "electronic_polarisability_Å3_per_formula_unit": 21.4, "electronic_permittivity_tensor": [[2.89, 0, 0], [0, 2.89, 0], [0, 0, 2.96]], "born_charges_e": [{"site": "Zn", "mean": 2.68, "tensor": [[2.63, -0.12, 0], [0.12, 2.63, 0], [0, 0, 2.78]]}, {"site": "Ti", "mean": 6.33, "tensor": [[6.17, 0.52, 0], [-0.52, 6.17, 0], [0, 0, 6.66]]}, {"site": "S", "mean": 4.55, "tensor": [[4.87, -0.39, 1.36], [-0.71, 4.2, -0.63], [1.24, -0.21, 4.6]]}, {"site": "O1", "mean": -1.49, "tensor": [[-1.52, 0.43, 0.46], [0.36, -1.24, -0.35], [0.33, -0.38, -1.7]]}, {"site": "O2", "mean": -2.36, "tensor": [[-1.34, 0.98, 0.6], [1.15, -3.73, -1.72], [0.83, -1.9, -2.01]]}, {"site": "O3", "mean": -1.56, "tensor": [[-1.13, -0.39, -0.38], [-0.28, -2.27, -0.52], [-0.37, -0.66, -1.28]]}, {"site": "O4", "mean": -2.15, "tensor": [[-1.3, -0.6, -0.71], [-0.84, -2.4, -1.76], [-0.9, -1.53, -2.75]]}]}, "ground_state": {"method": "r²SCAN", "program": "dft", "energy_above_hull_meV_per_atom": 0, "magnetic_order": "none"}, "notes_on_the_results": {"notes": ["The remaining notes are on the crystal's structure and ground state.", "The crystal's relaxation moved far from the starting structure."]}, "run_times": {"this_property": ["HSE06 single point (34 atoms, 16 k-points): 43 s on 16 vCPUs (Intel Xeon).", "HSE06 DFPT permittivity and Born charges with their ground state (34 atoms, 16 k-points, further k-points of its own for the field's response): 1.9 min on 32 vCPUs (Intel Xeon).", "Together these used 73 vCPU-minutes."]}}